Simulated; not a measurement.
{"formula": "Zr2Pt2AlSb", "space_group": "I-42d", "property": "orbital make-up of the electronic states", "method": {"name": "r²SCAN, with Löwdin's projections of the states", "program": "our DFT code", "known_error": "In our tests on 61 crystals, our DFT code and VASP agreed within 0.05 eV on a centre and 1 point on a share nine times in ten, but another choice of orbitals often changes a share by 10 to 60% of itself, and typically moves a centre by 0.1 eV, or by 0.3 for an early metal's d and 0.7 for a metal's p."}, "notes": ["Our DFT code projects the states on free atoms' orbitals, made orthogonal by Löwdin's method, and our own script averages over energy, so counts and shares are approximate.", "A shell's centre is the mean energy of the middle 80% of its filled states, over all its element's atoms, and its marks are the means around their 10% and 90% points. Its count includes its share of the bonds, so a formally empty shell has one too.", "Energies are from the valence-band top, and states are counted down to −12 eV, or −17 for Zr 4d, Al 3p, Sb 5s and Sb 5p. A shell may have gaps between its marks, so its centre is a mean and needn't be a level. Weight in a distant band can pull a mark far out, and the centre too.", "The shares of the highest filled and the lowest empty state are means over any states that are degenerate with them. Those within 0.3 eV can differ, since a flatter band nearby can outweigh that state.", "The rest of the states lies in shells that aren't named, such as most elements' outer s, or in no orbital, as between the atoms. Most metals' empty p shells aren't projected on, so their neighbours' counts and shares take in part of that weight.", "These states are calculated without spin–orbit coupling, which would split Pt 5d and Sb 5p.", "The remaining notes are on the crystal's structure and ground state.", "In an intermetallic compound, boride, carbide or silicide of a transition metal, the gap in r²SCAN can be too wide as well as too narrow.", "With spin–orbit coupling a gap in r²SCAN is usually too narrow, so it needn't be nearer the real one than the gap without."], "structure": {"cell": {"a": 6.3, "c": 12.602}, "sites": [["Zr", "8c", 0, 0, 0.2459], ["Pt", "8d", 0.2382, 0.25, 0.125], ["Al", "4a", 0, 0, 0], ["Sb", "4b", 0, 0, 0.5]], "relaxed_in": "r²SCAN", "starting_structure": "a calculated one from the Open Quantum Materials Database"}, "values": {"filled_shells": {"Zr 4d": {"electrons_per_atom": 3.0, "centre_eV": -2.2, "lower_mark_eV": -5.4, "upper_mark_eV": -0.2}, "Pt 5d": {"electrons_per_atom": 8.9, "centre_eV": -3.87, "lower_mark_eV": -5.1, "upper_mark_eV": -2.5}, "Al 3p": {"electrons_per_atom": 2.4, "centre_eV": -2.05, "lower_mark_eV": -5.0, "upper_mark_eV": -0.2}, "Sb 5s": {"electrons_per_atom": 1.6, "centre_eV": -9.93, "lower_mark_eV": -10.7, "upper_mark_eV": -4.2}, "Sb 5p": {"electrons_per_atom": 3.6, "centre_eV": -3.36, "lower_mark_eV": -5.7, "upper_mark_eV": -0.8}}, "shares_within_0.3_eV_of_the_valence_band_top_percent": {"Zr 4d": 57, "Al 3p": 25, "Pt 5d": 7, "Sb 5p": 3, "the rest": 8}, "shares_within_0.3_eV_of_the_conduction_band_bottom_percent": {"Zr 4d": 50, "Pt 5d": 23, "Al 3p": 14, "Sb 5p": 8, "the rest": 5}, "shares_of_the_highest_filled_state_percent": {"Zr 4d": 72, "Al 3p": 16, "Pt 5d": 4, "the rest": 8}, "shares_of_the_lowest_empty_state_percent": {"Zr 4d": 45, "Pt 5d": 26, "Al 3p": 17, "Sb 5p": 6, "the rest": 5}}, "ground_state": {"method": "r²SCAN", "program": "our DFT code", "energy_above_hull_meV_per_atom": 0, "magnetic_order": "none"}, "run_times": {"this_property": ["Our DFT code, r²SCAN single point with density of states (12 atoms, 5×5×5 k-mesh, 10×10×10 k-mesh for the density of states): 26 s on 16 vCPUs (AMD EPYC)."]}}